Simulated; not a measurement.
{"formula": "K5Ce2(SO4)6·H2O", "space_group": "Cc", "property": "orbital make-up of the electronic states", "method": {"name": "r²SCAN+U (U = 1 eV on Ce), with Löwdin's projections of the states", "program": "dft", "known_error": "We haven't tested it with a U on an f shell, and without a U another choice of orbitals often changes a share by 10 to 60% of itself, and typically moves a centre by 0.1 eV, or by 0.3 for an early metal's d and 0.7 for a metal's p."}, "notes": ["The DFT code projects the states on free atoms' orbitals, made orthogonal by Löwdin's method, and our own script averages over energy, so counts and shares are approximate.", "A shell's centre is the mean energy of the middle 80% of its filled states, over all its element's atoms, and its marks are the means around their 10% and 90% points. Its count includes its share of the bonds, so a formally empty shell has one too.", "What a shell has below the lowest energy that is counted, as in the 2s bands of N, O and F, is left out, so its count can be short.", "Energies are from the Fermi level, and states are counted down to −12 eV, or −17 for K 3p. A shell may have gaps between its marks, so its centre is a mean and needn't be a level. Weight in a distant band can pull a mark far out, and the centre too.", "The U lowers the filled states of the shell that it acts on and raises the empty ones, so these figures depend on its size.", "Densities of states are of both spins, and are converged to about 5%, except beside narrow peaks and in dips. Those at the Fermi level are averaged over about 0.1 eV, so beside a steep edge they take in its tail.", "The empty d shell of K isn't projected on, though those of Ca, Sr and Ba are. So the other atoms' figures take in part of that weight, and can read up to about a fifth higher than they would beside one of those three.", "Most metals' empty p shells aren't projected on, so their neighbours' counts and shares take in part of that weight.", "The d shell of Ce is wide enough to take in part of the neighbours' states, so its weight in the filled states and at the Fermi level can be too high.", "These states are calculated without spin–orbit coupling, which would split Ce 4f.", "The remaining notes are on the crystal's structure and ground state.", "r²SCAN+U can choose the wrong magnetic order, or give one to a crystal that really has none."], "caution": "The crystal's structure or ground state is in some doubt; see the notes after the results.", "values": {"filled_shells": {"K 3p": {"electrons_per_atom": 6.0, "centre_eV": -11.77, "lower_mark_eV": -12.2, "upper_mark_eV": -11.4}, "Ce 5d": {"electrons_per_atom": 1.2, "centre_eV": -5.23, "lower_mark_eV": -8.9, "upper_mark_eV": -2.0}, "Ce 4f": {"electrons_per_atom": 0.9, "centre_eV": -1.03, "lower_mark_eV": -4.7, "upper_mark_eV": 0.0}, "H 1s": {"electrons_per_atom": 0.4, "centre_eV": -7.01, "lower_mark_eV": -7.6, "upper_mark_eV": -4.2}, "S 3p": {"electrons_per_atom": 1.2, "centre_eV": -7.07, "lower_mark_eV": -7.6, "upper_mark_eV": -5.2}, "O 2p": {"electrons_per_atom": 4.9, "centre_eV": -3.77, "lower_mark_eV": -7.6, "upper_mark_eV": -1.4}}, "states_at_the_fermi_level_per_eV_per_atom": 0.27, "mean_states_per_eV_per_atom_in_ranges_from_the_fermi_level": {"−1.5 to 0 eV": 0.29, "−0.3 to 0 eV": 0.083, "0 to 0.3 eV": 0.083, "0 to 1.5 eV": 0.12}, "shares_at_the_fermi_level_percent": {"Ce 4f": 96, "O 2p": 4}, "states_at_the_fermi_level_per_eV_per_atom_of_its_element": {"Ce 5d": 0.015, "Ce 4f": 5.17, "H 1s": 0.0, "S 3p": 0.001, "O 2p": 0.016}}, "structure": {"cell": {"a": 17.702, "b": 7.011, "c": 19.369, "beta": 111.65}, "sites": [["K", "4a", 0, 0.0704, 0], ["K", "4a", 0.064, 0.3916, 0.3531], ["K", "4a", 0.2191, 0.3637, 0.0402], ["K", "4a", 0.2816, 0.1323, 0.4619], ["K", "4a", 0.4362, 0.0947, 0.1668], ["Ce", "4a", 0.1473, 0.0735, 0.7348], ["Ce", "4a", 0.3504, 0.4326, 0.7661], ["H", "4a", 0.0538, 0.3953, 0.5227], ["H", "4a", 0.4719, 0.0908, 0.9584], ["S", "4a", 0.0678, 0.0997, 0.8557], ["S", "4a", 0.1352, 0.4199, 0.1704], ["S", "4a", 0.2211, 0.1138, 0.6091], ["S", "4a", 0.2789, 0.39, 0.8928], ["S", "4a", 0.3621, 0.076, 0.3295], ["S", "4a", 0.4305, 0.4116, 0.6456], ["O", "4a", 0.0033, 0.0269, 0.6525], ["O", "4a", 0.0186, 0.3257, 0.4796], ["O", "4a", 0.0536, 0.2309, 0.7915], ["O", "4a", 0.096, 0.2034, 0.9256], ["O", "4a", 0.0936, 0.3797, 0.0915], ["O", "4a", 0.1063, 0.3916, 0.6869], ["O", "4a", 0.1177, 0.2729, 0.2177], ["O", "4a", 0.1312, 0.0363, 0.3506], ["O", "4a", 0.1473, 0.014, 0.6119], ["O", "4a", 0.1991, 0.266, 0.5546], ["O", "4a", 0.2249, 0.4237, 0.1898], ["O", "4a", 0.2235, 0.4757, 0.4074], ["O", "4a", 0.2405, 0.3125, 0.8145], ["O", "4a", 0.2585, 0.191, 0.6876], ["O", "4a", 0.2729, 0.0722, 0.3116], ["O", "4a", 0.2768, 0.022, 0.0958], ["O", "4a", 0.3032, 0.2383, 0.9477], ["O", "4a", 0.3517, 0.492, 0.8887], ["O", "4a", 0.3663, 0.4543, 0.1502], ["O", "4a", 0.3784, 0.2213, 0.2808], ["O", "4a", 0.3914, 0.1122, 0.8133], ["O", "4a", 0.4032, 0.3047, 0.5765], ["O", "4a", 0.405, 0.1193, 0.408], ["O", "4a", 0.4461, 0.2835, 0.711], ["O", "4a", 0.4939, 0.4883, 0.8478]], "relaxed_in": "r²SCAN+U (U = 1 eV on Ce)", "starting_structure": "a calculated one from the Materials Project"}, "ground_state": {"method": "r²SCAN+U", "program": "dft", "energy_above_hull_meV_per_atom": 0, "magnetic_order": "ferromagnetic", "kind_of_order_is_decided_in_this_method": false}, "notes_on_the_results": {"notes": ["Within 1.5 eV of the Fermi level the density of states, per eV and atom and averaged over about 0.1 eV, is highest (1.15) at −1.35 eV. It stays above half of that from −1.93 to −1.18 eV, which reaches beyond those 1.5 eV. Unaveraged, it is under 0.002, as in a gap or a very light band, from about +0.07 to +1.13 eV.", "The remaining notes are on the crystal's structure and ground state.", "The magnetic order is undecided, since the lowest states are too close to rank with confidence.", "The electrons with a U may settle in several states, and this is the lowest that a search found in this cell.", "The ground state's Fermi level lies less than 0.1 eV above a gap of about 1.1 eV, with 2 electrons between them for every 80 atoms, and less than 0.1 eV below a gap of about 1.1 eV, with 2 holes between them for every 80 atoms.", "The crystal comes out as a metal with its U, which suits insulators: a U favours moments, and an order of charges or orbitals that would open a gap can be missed."]}, "run_times": {"this_property": ["r²SCAN+U single point with density of states (80 atoms, 6×6×6 k-mesh, 11×11×11 k-mesh for the density of states, spin-polarised): 3.2 h on 32 vCPUs (Intel Xeon)."]}}